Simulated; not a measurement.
{"material": "amorphous Sm₁O₁.₀₉N₀.₂₇ on monolayer MoSe₂", "family": "amorphous insulators on monolayer channels", "design": {"channel": "MoSe2", "host": "Sm", "guest": null, "share": 0.2, "nitrogen": 0.2}, "what": "one periodic stack of amorphous Sm₁O₁.₀₉N₀.₂₇ and monolayer MoSe₂, with two interfaces", "formula": "Mo12Sm48H8N14O55Se24", "method": "A stack is periodic, with one perfect trigonal prismatic sheet of 12 formula units between the two faces of a film of the insulator. The film was melted and quenched alone by the learned potential PET-MAD, with every mass set to 25 u, and four hydrogens on each face, which extra anions balance (two H₂O in an oxide). Restraints kept it within 21 Å, the anions apart, and each hydrogen on an anion near its face. That potential, with D3's dispersion, laid the sheet on the film and set the stack's height. Then r²SCAN+rVV10 relaxed its atoms for up to about eight steps at Γ, and r²SCAN at one other k-point lined up the sheet and the film's middle by the potentials at their atoms. The insulator's edges are medians over 6 cells of the glass alone, which PET-MAD quenched and r²SCAN relaxed. They are from PBE0 with 1/ε∞ of exact exchange, in one snapshot of PET-MAD's zero-point and 300 K vibrations. The sheet is cut from the 2H crystal, as r²SCAN+rVV10 relaxes that. Its edges are the free sheet's in HSE06, each moved as spin–orbit coupling moves r²SCAN's. The code is our DFT code, but for the crystal, the spin–orbit shifts and the glass's ε∞, which are VASP's.", "check_against_measurements": {"summary": "This method failed its check, against 20 barriers for holes by photoemission on MoS₂ and WS₂ of one or more layers. A change of insulator was 1.31 eV off (root mean square), where 0.5 was allowed and predicting no change gives 1.28. The values were 1.0 eV off, and the worst, one each of TiO₂ and ZnO, 2.5 eV. Three changes of channel on silica were 0.95 eV off, against 0.57. Six conduction edges by internal photoemission were from 0.4 eV too low to 1.4 eV too high. These figures are from before hydrogen was tethered to the anions in the melt. The channel's gap, which the barrier for electrons subtracts, is unchecked, as are the density, the permittivity and the bonds.", "properties": {}}, "known_limit": "Where our DFT code holds a lanthanide's 4f shell in the core, it uses pslibrary's PAW files with an added f projector. That projector was set by agreement with VASP, so a repeat in VASP isn't wholly independent.", "caveats": ["The barriers rest on the dipoles of the film's faces, which the potential and the assumed amount of hydrogen set, and the standard errors leave that out. The potential feels no long-range field, and nothing keeps a film unpolarised. So a stack's barriers are for the film's middle, between faces whose own can differ by 2 eV. An insulator that is grown on a sheet may meet it quite differently, and its screening of the sheet's gap isn't included.", "A stack has a gap if r²SCAN gives it over 0.3 eV at its one k-point. The others are averaged in, and the mean is unsound if they are the majority.", "The learned potential treated Sm as Y. DFT has Sm with its 4f shell in the core, so the edges leave out any 4f levels.", "By our own rule, a cell is partly crystallised if its cations' strongest Bragg peak is over half a perfect crystal's. Glassy ones have 0.15 to 0.4 of it, and some lie between.", "The hybrid's gaps of these glasses can miss those of real films by about 2 eV either way. Silica's is 9.9 eV against a measured 8.9 (Afanas'ev and Stesmans, 2000).", "The quick quench leaves defects in some films, such as molecules of water, or silicon with under four anions."], "this_stack": {"electron_barrier_ev": null, "hole_barrier_ev": null, "r2scan_gap_at_one_k_point_ev": 0.029}, "mean_of_all_stacks": {"electron_barrier_ev": null, "hole_barrier_ev": null, "percent_with_a_gap": 31.25}, "partly_crystallised": false, "strongest_bragg_peak_of_the_cations": 0.293, "closest_pair_across_without_hydrogen": {"atoms": "Se–O", "angstrom": 2.99}, "hydrogens_on_no_anion": 0, "quench_ps": 14.7, "structure_from_learned_potential": {"lattice_angstrom": [[11.46, 0.0, 0.0], [-5.73, 9.924, 0.0], [0.0, 0.0, 25.094]], "sites_fractional": [["Mo", 0.1735, 0.6669, 0.0583], ["Se", 0.8403, 0.3347, 0.9915], ["Se", 0.8391, 0.3345, 0.1237], ["Mo", 0.3412, 0.0016, 0.058], ["Se", 0.0079, 0.6682, 0.9931], ["Se", 0.0068, 0.6665, 0.1247], ["Mo", 0.1737, 0.1693, 0.0589], ["Se", 0.8444, 0.8353, 0.9909], ["Se", 0.8386, 0.833, 0.1233], ["Mo", 0.3387, 0.5005, 0.0565], ["Se", 0.0078, 0.1705, 0.9929], ["Se", 0.0065, 0.1678, 0.1244], ["Mo", 0.5086, 0.8342, 0.0559], ["Se", 0.1721, 0.5013, 0.9914], ["Se", 0.175, 0.5015, 0.1241], ["Mo", 0.5073, 0.3365, 0.0568], ["Se", 0.1729, 0.0016, 0.994], ["Se", 0.1746, 0.0018, 0.1247], ["Mo", 0.6755, 0.6676, 0.0562], ["Se", 0.3381, 0.3328, 0.991], ["Se", 0.3419, 0.3378, 0.1235], ["Mo", 0.8435, 0.001, 0.057], ["Se", 0.5077, 0.6664, 0.9899], ["Se", 0.5074, 0.6672, 0.121], ["Mo", 0.6736, 0.1687, 0.0571], ["Se", 0.34, 0.8332, 0.9924], ["Se", 0.3432, 0.8352, 0.123], ["Mo", 0.8402, 0.5012, 0.0579], ["Se", 0.5064, 0.1674, 0.9912], ["Se", 0.5064, 0.1711, 0.1221], ["Mo", 0.0071, 0.8335, 0.0591], ["Se", 0.6748, 0.5005, 0.9904], ["Se", 0.6735, 0.5026, 0.1233], ["Mo", 0.0071, 0.3358, 0.0583], ["Se", 0.6762, 0.0029, 0.9907], ["Se", 0.6768, 0.0, 0.1207], ["O", 0.0451, 0.1706, 0.7636], ["N", 0.0955, 0.5117, 0.7976], ["O", 0.2717, 0.4159, 0.4458], ["Sm", 0.3656, 0.741, 0.3404], ["Sm", 0.6269, 0.6354, 0.8422], ["O", 0.2521, 0.8314, 0.4682], ["Sm", 0.1963, 0.0783, 0.5769], ["Sm", 0.8415, 0.7925, 0.4487], ["O", 0.7003, 0.536, 0.7903], ["Sm", 0.0302, 0.8762, 0.8733], ["N", 0.1191, 0.1046, 0.5009], ["Sm", 0.4331, 0.4667, 0.279], ["O", 0.2737, 0.7956, 0.7772], ["N", 0.7156, 0.7371, 0.3779], ["O", 0.6822, 0.1203, 0.3886], ["N", 0.4059, 0.7404, 0.6938], ["Sm", 0.9194, 0.4646, 0.586], ["Sm", 0.5461, 0.8434, 0.2265], ["Sm", 0.3723, 0.0039, 0.2687], ["Sm", 0.0148, 0.7742, 0.6489], ["Sm", 0.4172, 0.2267, 0.3627], ["O", 0.0186, 0.3426, 0.5852], ["Sm", 0.5885, 0.1158, 0.5626], ["N", 0.6662, 0.0404, 0.4984], ["Sm", 0.0756, 0.779, 0.3258], ["O", 0.1902, 0.1041, 0.3769], ["O", 0.4909, 0.0346, 0.7334], ["N", 0.6528, 0.9245, 0.3025], ["O", 0.4281, 0.1746, 0.5797], ["O", 0.9214, 0.3095, 0.7003], ["Sm", 0.0567, 0.2574, 0.6565], ["O", 0.9184, 0.053, 0.6123], ["Sm", 0.0976, 0.209, 0.4224], ["Sm", 0.6826, 0.6322, 0.5613], ["O", 0.1633, 0.949, 0.2734], ["Sm", 0.5405, 0.8157, 0.5204], ["N", 0.5209, 0.4482, 0.3547], ["Sm", 0.0611, 0.6278, 0.434], ["O", 0.8956, 0.333, 0.266], ["O", 0.4207, 0.4171, 0.818], ["Sm", 0.2133, 0.751, 0.5507], ["O", 0.2258, 0.9197, 0.6732], ["O", 0.846, 0.817, 0.6929], ["Sm", 0.1186, 0.1106, 0.2954], ["O", 0.1398, 0.6282, 0.3532], ["O", 0.9579, 0.6331, 0.721], ["Sm", 0.8939, 0.9418, 0.7668], ["O", 0.2266, 0.2372, 0.6298], ["Sm", 0.6978, 0.9293, 0.3926], ["O", 0.006, 0.6786, 0.8617], ["Sm", 0.9552, 0.2964, 0.785], ["N", 0.5127, 0.5169, 0.6847], ["O", 0.2215, 0.4636, 0.6871], ["Sm", 0.3903, 0.5226, 0.7479], ["Sm", 0.2798, 0.9867, 0.7557], ["Sm", 0.5197, 0.3342, 0.5094], ["N", 0.8592, 0.6461, 0.2975], ["O", 0.7585, 0.8377, 0.5203], ["Sm", 0.7026, 0.196, 0.712], ["O", 0.4247, 0.8985, 0.568], ["O", 0.5946, 0.7522, 0.6], ["O", 0.9744, 0.2702, 0.473], ["Sm", 0.4625, 0.982, 0.4311], ["Sm", 0.4157, 0.916, 0.6563], ["O", 0.0518, 0.5502, 0.5153], ["Sm", 0.7251, 0.5774, 0.6996], ["O", 0.8953, 0.006, 0.4315], ["O", 0.8184, 0.5964, 0.6137], ["Sm", 0.553, 0.3122, 0.7844], ["N", 0.6517, 0.5561, 0.4734], ["O", 0.7329, 0.9913, 0.7382], ["O", 0.3272, 0.6225, 0.548], ["Sm", 0.7032, 0.1463, 0.302], ["Sm", 0.3999, 0.5852, 0.6278], ["O", 0.5343, 0.1767, 0.3095], ["Sm", 0.0807, 0.4302, 0.3171], ["O", 0.1099, 0.1087, 0.8833], ["O", 0.337, 0.9199, 0.3537], ["Sm", 0.7431, 0.54, 0.374], ["N", 0.0103, 0.7784, 0.4102], ["Sm", 0.8957, 0.5355, 0.7994], ["O", 0.3846, 0.1362, 0.8302], ["O", 0.045, 0.238, 0.3387], ["O", 0.6311, 0.3429, 0.6957], ["Sm", 0.2281, 0.2055, 0.8096], ["O", 0.3223, 0.2475, 0.2775], ["O", 0.4862, 0.4521, 0.5738], ["Sm", 0.1592, 0.6137, 0.7141], ["Sm", 0.7527, 0.7783, 0.291], ["O", 0.7201, 0.3284, 0.5323], ["O", 0.0964, 0.6369, 0.6261], ["Sm", 0.7328, 0.9179, 0.653], ["O", 0.3605, 0.8073, 0.258], ["O", 0.0997, 0.8581, 0.568], ["O", 0.0966, 0.9667, 0.7945], ["O", 0.9257, 0.9619, 0.251], ["O", 0.2459, 0.906, 0.8837], ["O", 0.8664, 0.4499, 0.406], ["O", 0.5614, 0.703, 0.7813], ["O", 0.8263, 0.82, 0.8405], ["O", 0.6425, 0.0597, 0.6372], ["O", 0.3514, 0.2123, 0.7367], ["Sm", 0.2064, 0.6946, 0.8517], ["Sm", 0.7872, 0.2633, 0.4546], ["N", 0.7588, 0.3041, 0.7936], ["Sm", 0.8926, 0.0634, 0.522], ["O", 0.5728, 0.6664, 0.2435], ["Sm", 0.5075, 0.8603, 0.7708], ["O", 0.58, 0.0606, 0.2235], ["Sm", 0.4925, 0.571, 0.4199], ["Sm", 0.4368, 0.3081, 0.6534], ["O", 0.2953, 0.5283, 0.3075], ["N", 0.4314, 0.1566, 0.4486], ["N", 0.4856, 0.7793, 0.4232], ["O", 0.4403, 0.7804, 0.8598], ["Sm", 0.1628, 0.4278, 0.5181], ["Sm", 0.1863, 0.984, 0.4485], ["H", 0.8476, 0.5901, 0.2641], ["H", 0.5995, 0.1211, 0.1938], ["H", 0.885, 0.361, 0.231], ["H", 0.9653, 0.9261, 0.2266], ["H", 0.3576, 0.0697, 0.8588], ["H", 0.1123, 0.1502, 0.9168], ["H", 0.4798, 0.8409, 0.8895], ["H", 0.2887, 0.9309, 0.918]]}, "structure_after_r2scan": {"lattice_angstrom": [[11.46, 0.0, 0.0], [-5.73, 9.924, 0.0], [0.0, 0.0, 25.094]], "sites_fractional": [["Mo", 0.2519, 0.7405, 0.0563], ["Se", 0.9191, 0.4081, 0.9902], ["Se", 0.9163, 0.4075, 0.1221], ["Mo", 0.4195, 0.075, 0.0551], ["Se", 0.0847, 0.7385, 0.9914], ["Se", 0.0856, 0.7397, 0.1231], ["Mo", 0.2534, 0.2419, 0.0572], ["Se", 0.919, 0.9084, 0.9915], ["Se", 0.9175, 0.9047, 0.1205], ["Mo", 0.4153, 0.5702, 0.055], ["Se", 0.087, 0.2451, 0.9927], ["Se", 0.0852, 0.2406, 0.1234], ["Mo", 0.5877, 0.9093, 0.054], ["Se", 0.2488, 0.573, 0.9896], ["Se", 0.2534, 0.5752, 0.123], ["Mo", 0.5854, 0.4095, 0.055], ["Se", 0.2517, 0.0759, 0.9904], ["Se", 0.2532, 0.0734, 0.1226], ["Mo", 0.7521, 0.7367, 0.0543], ["Se", 0.4169, 0.4052, 0.9889], ["Se", 0.4201, 0.4086, 0.1224], ["Mo", 0.9189, 0.0755, 0.0561], ["Se", 0.5841, 0.7375, 0.9885], ["Se", 0.5855, 0.7382, 0.118], ["Mo", 0.7515, 0.2394, 0.0555], ["Se", 0.4189, 0.9071, 0.9895], ["Se", 0.4203, 0.9089, 0.1206], ["Mo", 0.9174, 0.5744, 0.0563], ["Se", 0.586, 0.2416, 0.989], ["Se", 0.5851, 0.2431, 0.1206], ["Mo", 0.0873, 0.9061, 0.0565], ["Se", 0.7528, 0.5723, 0.9878], ["Se", 0.751, 0.5738, 0.1223], ["Mo", 0.0852, 0.4093, 0.0575], ["Se", 0.7545, 0.0759, 0.9885], ["Se", 0.7533, 0.0735, 0.1213], ["O", 0.989, 0.14, 0.7594], ["N", 0.0445, 0.4822, 0.8102], ["O", 0.2951, 0.3634, 0.4418], ["Sm", 0.3815, 0.7202, 0.3215], ["Sm", 0.5772, 0.6234, 0.8524], ["O", 0.2545, 0.808, 0.4637], ["Sm", 0.1478, 0.0435, 0.5864], ["Sm", 0.8303, 0.7241, 0.4662], ["O", 0.6517, 0.5118, 0.7992], ["Sm", 0.0034, 0.8684, 0.8806], ["N", 0.1651, 0.1322, 0.5059], ["Sm", 0.4225, 0.4426, 0.2648], ["O", 0.2344, 0.7696, 0.7848], ["N", 0.733, 0.713, 0.384], ["O", 0.6973, 0.1054, 0.3969], ["N", 0.3784, 0.7278, 0.7003], ["Sm", 0.881, 0.4302, 0.5888], ["Sm", 0.6002, 0.8803, 0.2217], ["Sm", 0.382, 0.013, 0.2613], ["Sm", 0.9677, 0.7516, 0.6505], ["Sm", 0.4036, 0.2208, 0.3613], ["O", 0.9827, 0.3077, 0.5905], ["Sm", 0.5439, 0.0882, 0.5563], ["N", 0.6477, 0.009, 0.4989], ["Sm", 0.094, 0.7839, 0.3265], ["O", 0.1598, 0.0489, 0.3687], ["O", 0.449, 0.0231, 0.7374], ["N", 0.6727, 0.9209, 0.3065], ["O", 0.3839, 0.1506, 0.5828], ["O", 0.8995, 0.3244, 0.7081], ["Sm", 0.0129, 0.2246, 0.6682], ["O", 0.898, 0.0095, 0.6161], ["Sm", 0.0853, 0.1789, 0.4203], ["Sm", 0.6202, 0.5859, 0.5683], ["O", 0.1572, 0.9305, 0.2584], ["Sm", 0.4931, 0.7785, 0.5137], ["N", 0.5373, 0.4498, 0.3383], ["Sm", 0.0882, 0.5965, 0.4297], ["O", 0.8918, 0.3239, 0.2537], ["O", 0.3774, 0.4138, 0.8204], ["Sm", 0.1651, 0.7127, 0.5475], ["O", 0.1829, 0.9224, 0.6688], ["O", 0.8053, 0.7934, 0.6961], ["Sm", 0.1014, 0.0839, 0.2862], ["O", 0.156, 0.6254, 0.342], ["O", 0.9282, 0.6271, 0.7294], ["Sm", 0.8315, 0.9038, 0.7734], ["O", 0.1842, 0.2428, 0.6196], ["Sm", 0.7121, 0.9076, 0.4006], ["O", 0.9796, 0.6629, 0.8754], ["Sm", 0.9016, 0.2641, 0.7975], ["N", 0.4862, 0.5106, 0.6751], ["O", 0.1887, 0.4359, 0.6969], ["Sm", 0.381, 0.5302, 0.7452], ["Sm", 0.2263, 0.9588, 0.7584], ["Sm", 0.4122, 0.2871, 0.5023], ["N", 0.8728, 0.6282, 0.2904], ["O", 0.7145, 0.7933, 0.5215], ["Sm", 0.6693, 0.1832, 0.7111], ["O", 0.3812, 0.858, 0.57], ["O", 0.5428, 0.7284, 0.5983], ["O", 0.9722, 0.2357, 0.4783], ["Sm", 0.4631, 0.9735, 0.4139], ["Sm", 0.3713, 0.8979, 0.6568], ["O", 0.9833, 0.5164, 0.5105], ["Sm", 0.6879, 0.5559, 0.7066], ["O", 0.9178, 0.9616, 0.448], ["O", 0.7779, 0.5655, 0.6192], ["Sm", 0.5093, 0.2842, 0.7908], ["N", 0.6184, 0.5141, 0.4781], ["O", 0.6984, 0.9911, 0.739], ["O", 0.2695, 0.5783, 0.5397], ["Sm", 0.7288, 0.1487, 0.3116], ["Sm", 0.3398, 0.5689, 0.626], ["O", 0.5383, 0.1595, 0.3239], ["Sm", 0.0562, 0.4098, 0.3158], ["O", 0.0589, 0.1028, 0.8836], ["O", 0.3314, 0.8961, 0.3392], ["Sm", 0.7715, 0.5163, 0.3647], ["N", 0.9871, 0.7102, 0.4095], ["Sm", 0.8552, 0.5236, 0.8119], ["O", 0.3224, 0.1164, 0.8351], ["O", 0.011, 0.2004, 0.3356], ["O", 0.583, 0.3217, 0.702], ["Sm", 0.1815, 0.2046, 0.8071], ["O", 0.322, 0.2121, 0.273], ["O", 0.402, 0.4269, 0.5682], ["Sm", 0.1049, 0.574, 0.7226], ["Sm", 0.7358, 0.7389, 0.2937], ["O", 0.7065, 0.2946, 0.5375], ["O", 0.0766, 0.6301, 0.6307], ["Sm", 0.6865, 0.8884, 0.6536], ["O", 0.3976, 0.8258, 0.2428], ["O", 0.0481, 0.831, 0.5483], ["O", 0.0456, 0.9444, 0.7986], ["O", 0.901, 0.9191, 0.2439], ["O", 0.2254, 0.8875, 0.8925], ["O", 0.8992, 0.4031, 0.3842], ["O", 0.5781, 0.718, 0.7786], ["O", 0.7903, 0.7948, 0.8555], ["O", 0.6036, 0.042, 0.6368], ["O", 0.2997, 0.1927, 0.7369], ["Sm", 0.1754, 0.6639, 0.8618], ["Sm", 0.7992, 0.2643, 0.4616], ["N", 0.7112, 0.2798, 0.8012], ["Sm", 0.8516, 0.0208, 0.5263], ["O", 0.5517, 0.6647, 0.2441], ["Sm", 0.4778, 0.8539, 0.7755], ["O", 0.609, 0.0921, 0.2256], ["Sm", 0.4948, 0.5486, 0.4123], ["Sm", 0.3911, 0.2872, 0.6545], ["O", 0.2789, 0.4871, 0.3029], ["N", 0.399, 0.118, 0.4451], ["N", 0.4837, 0.7556, 0.4116], ["O", 0.4223, 0.7295, 0.8642], ["Sm", 0.1599, 0.3438, 0.5376], ["Sm", 0.1636, 0.9514, 0.4549], ["H", 0.8749, 0.6106, 0.2505], ["H", 0.6584, 0.1769, 0.2073], ["H", 0.8749, 0.3794, 0.2299], ["H", 0.9465, 0.8795, 0.2249], ["H", 0.2927, 0.0545, 0.8648], ["H", 0.0747, 0.1606, 0.9138], ["H", 0.4556, 0.7817, 0.8966], ["H", 0.319, 0.9398, 0.903]]}, "definitions": "The barrier for holes is the channel's valence edge less the insulator's, and that for electrons is the insulator's conduction edge less the channel's. By our own rule, the glass's valence edge passes over one filled level for every 20 anions, which in oxides usually puts it 0.2 to 0.7 eV under the highest, and with nitrogen can put it further. Its conduction edge passes over up to as many empty levels that are spread over fewer than ten atoms.", "notes_on_the_results": {"why_null": "Most of this design's stacks have no gap, so charge can cross their interfaces and pin the line-up. The mean barriers are left null, as are those of each stack with no gap."}, "run_times": ["r²SCAN and HSE06 on the channel in our DFT code, 2 runs (3 to 12 atoms): 10 to 58 s each on 16 vCPUs (AMD EPYC).", "melt, quench and vibrations of the glass with PET-MAD, 6 runs (97 atoms): 1,543 to 2,017 s each on 4 vCPUs (AMD EPYC).", "r²SCAN relaxation of the glass in our DFT code, 6 runs (97 atoms): 235 to 1,047 s each on 16 vCPUs (AMD EPYC, Intel Xeon).", "levels of the glass in our DFT code, once with HSE06 and twice with dielectric-dependent PBE0, 6 runs (97 atoms): 273 to 784 s each on 16 vCPUs (AMD EPYC, Intel Xeon).", "melt and quench of the film with PET-MAD, 16 runs (125 atoms): 688 to 2,457 s each on 4 vCPUs (AMD EPYC, Intel Xeon).", "relaxation of the sheet on the film with PET-MAD and D3, 16 runs (161 atoms): 268 to 718 s each on 4 vCPUs (AMD EPYC).", "r²SCAN+rVV10 relaxation of the stack in our DFT code, 16 runs (161 atoms): 120 to 409 s each on 16 vCPUs (AMD EPYC, Intel Xeon)."]}